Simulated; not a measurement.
{"formula": "SnPo", "space_group": "R3m", "property": "effective masses", "method": {"name": "r²SCAN+rVV10 without spin–orbit coupling or phonons, as the bare bands' conductivity masses, averaged over each edge's carriers at 300 K", "program": "The DFT code and BoltzTraP2 26.3.1", "known_error": "Our tests don't cover masses that fail their checks, or that are from a gap under 0.1 eV."}, "notes": ["The remaining notes are on the crystal's structure and ground state.", "Nearly all the compounds of Po from which the hull is built are copies of like elements' compounds, so a missing competing phase is likelier than usual.", "Without spin–orbit coupling, the gap in r²SCAN+rVV10 of a compound of Pb, Bi or Po can be far wider than the real one, as it is in PbTe and Bi₂Te₃.", "With spin–orbit coupling a gap in r²SCAN+rVV10 is usually too narrow, so it needn't be nearer the real one than the gap without."], "caution": "Some of these results are doubtful; see the notes after them.", "values": {"electron_mass_mₑ": null, "hole_mass_mₑ": null}, "structure": {"cell": {"a": 4.559, "c": 11.433}, "sites": [["Sn", "3a", 0, 0, 0], ["Po", "3a", 0, 0, 0.4801]], "relaxed_in": "r²SCAN+rVV10", "starting_structure": "a guess, made by putting other elements into another crystal's structure, with its cell estimated from like compounds, by learned potentials and a fit to DFT's volumes"}, "ground_state": {"method": "r²SCAN+rVV10", "program": "dft", "energy_above_hull_meV_per_atom": 0, "magnetic_order": "none"}, "notes_on_the_results": {"notes": ["Carrier masses, by BoltzTraP2 on the DFT code's bands in r²SCAN+rVV10 without spin–orbit coupling, whose gap is 0.13 eV. They are averaged over the carriers in all of a band edge's valleys at 300 K, with one relaxation time. Below, k is in the reciprocal axes of the conventional cell. The figures in these notes are only a guide, and aren't given as values.", "Electrons, whose edge lies at a point near k = (0.48, 0.03, 0.5): 0.12 mₑ in the ab plane and 0.098 along c, with a harmonic mean of 0.11. Their density-of-states mass, with all bands and valleys, is 0.60 mₑ. At the edge's own wavevector, the next band lies 0.69 eV higher. Among the states within 0.1 eV of the edge, that vertical distance falls to about 0.56 eV.", "Holes, whose edge lies at a point near k = (0.19, 0, 0.78): 0.11 mₑ in all directions. Their density-of-states mass, with all bands and valleys, is 0.73 mₑ. At the edge's own wavevector, the next band lies 1.37 eV lower. Among the states within 0.1 eV of the edge, that vertical distance falls to about 1.25 eV.", "These masses aren't settled, since they fail our usual checks: the electrons' interpolated slopes are too far from the calculated ones.", "The remaining notes are on the crystal's structure and ground state.", "The crystal's strongest bonds, judged by their lengths, formed layers before its relaxation, and now form a three-dimensional network."]}, "run_times": {"this_property": ["r²SCAN+rVV10 single point with band energies, 10 runs (2 atoms, 7×7×7 k-mesh): from 7 s (bands at 85 k-points) to 39 s (bands at 754 k-points) on 4 vCPUs (AMD EPYC), summing to 3.1 min.", "BoltzTraP2, band interpolation and Boltzmann transport (2 atoms, 2 bands, 593 irreducible k-points): 42 s on 4 vCPUs (AMD EPYC).", "Together these used 15 vCPU-minutes."]}}